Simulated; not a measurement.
{"fragment": "CH2C(C)C(C)CH2O", "formula": "C6H4O", "face": "Ru(0001)", "about": "Part of a network of reactions for the thermal atomic layer deposition of Ru on itself. The slab was cut from the crystal at rev-vdW-DF2's lattice (a = 2.711, c = 4.276 Å), and is 6.4 Å thick, with its lowest 50% of atoms held. In rev-vdW-DF2's tests of this slab with Cl, CO and an adatom, a finer k-mesh than the energies' moved an energy of adsorption by up to 0.01 eV (0.5%), a wider cell (where the site was the same) by 0.01 eV (0.6%), and more held layers by 0.07 eV (3.3%), where the percentages are of those energies' mean size.", "method": "Plane-wave PAW DFT. rev-vdW-DF2 made the structures and vibrations, from starts that learned potentials proposed, and r²SCAN+rVV10, optB88-vdW and RPBE are single points on those structures. optB88-vdW is close kin to rev-vdW-DF2, so their agreement shows little, and RPBE has no dispersion, so it binds large fragments too weakly. A star marks what is adsorbed. Each fragment is alone in its cell on a clean face, where a film that grows is crowded and rough. Energies are electronic, with no zero-point energy unless they say so. The slab is Ru64, with its lowest 32 atoms held, in a cell of 1.02 nm² by 22.5 Å, with a dipole correction. Its k-mesh is 2×2 shifted for structures and 3×3 shifted for energies, which are extrapolated from a Gaussian smearing of 0.2 eV. Each energy had a search for lower electronic states. rev-vdW-DF2's also tested for a magnet, and the other methods have spin only where it found one. Free molecules and solids were relaxed in rev-vdW-DF2 too, in cells and meshes of their own, and each method has one cutoff for them and the slab. Atoms count as bonded within 1.22 times the sum of their covalent radii plus 0.1 Å, and hollows of different stacking aren't told apart. Wavenumbers are with the slab held still, so by the reduced mass the stretch of a bond to one of its atoms is too low, by up to about half where that atom is much the lighter.", "search": "The learned potential PET-MAD relaxed 64 starts, which were made by docking it at random sites. It then tried 32 changes to the lowest. Another learned potential relaxed 96 more starts. DFT relaxed 5 of the proposed structures.", "known_errors": ["Against 9 binding energies of H, O and small molecules on Ru, Rh and Ir, derived from measurements, the mean absolute error was 0.33 eV (29% of the mean size) in rev-vdW-DF2, 0.49 (43%) in r²SCAN+rVV10, 0.33 (29%) in optB88-vdW and 0.29 (25%) in RPBE. In rev-vdW-DF2, all of them were too strong. RPBE's error is mostly that of NH₃ and two alkanes, which it binds too weakly or not at all. In rev-vdW-DF2, 7 differences between them of over 0.2 eV (0.61 on average) were 25% off, and 100% had the right sign. So rev-vdW-DF2 missed our pass mark (0.2 eV and 25%, with differences under 50% off and 85% right in sign). Trends between faces are barely tested. No measured case had a halogen, a precursor or a large ligand, or was on Mo or a compound.", "A random 75 early fragments were searched again, about three times as hard and from another seed. In rev-vdW-DF2 that found a state over 0.1 eV lower (3% of a mean formation energy) in 6 of them, by at most 0.8 eV. The larger ones among them had had about 50 to 65 starts on PET-MAD, where later ones have 112."], "first_starts_that_became_something_else_on_PET-MAD": {"CH2C(C)C(C)CHO* + H*": 14, "cyclo[C(C)C(C)CH2OCH2]*": 1, "CH2C(C)C(C)CO* + 2 H*": 1, "CH2CCC(C)CH2O*": 1}, "formation_energy_eV": {"reaction": "6 CH4(g) + H2O(g) → CH2C(C)C(C)CH2O* + 11 H2(g)", "rev-vdW-DF2": 5.86, "r²SCAN+rVV10": 6.5, "optB88-vdW": 6.01, "RPBE": 8.51, "range": "2.65 eV, 39% of their mean size (0.64 eV without RPBE)", "signs": "agree"}, "in_rev-vdW-DF2": {"bonded": "C to 3 Ru (×2); C to 1 Ru (×3); O to 2 Ru", "bonds_to_the_slab_Å": {"C1–Ru(s)": [1.98, 2.02, 2.11], "C2–Ru(s)": [2.17], "C3–Ru(s)": [2.29], "C6–Ru(s)": [2.25], "C7–Ru(s)": [2.03, 2.06, 2.07], "O11–Ru(s)": [2.16, 2.2]}, "own_bonds_Å": {"C1–C2": 1.46, "C2–C3": 1.42, "C2–C6": 1.49, "C6–C7": 1.44, "C6–C8": 1.52, "C8–O11": 1.47}, "bader_charge_e": -1.57, "bader_charges_e": {"C1": -0.48, "C2": -0.05, "C3": -0.14, "C6": -0.08, "C7": -0.48, "C8": 0.45, "O11": -0.95}, "work_function_eV": {"clean": 5.3, "with_it": 4.78}, "d_band_centre_of_the_bonded_atoms_when_clean_eV": -1.46, "largest_move_of_a_slab_atom_Å": 0.16, "wavenumbers_cm-1": "146 197 248 266 303 330 336 382 437 479 519 539 597 621 671 736 758 824 885 919 980 1067 1161 1221 1249 1281 1298 1414 1432 2922 2976 3031 3116", "poses_and_their_eV_above_it_on_the_structures_mesh": [["C to 3 Ru (×2); C to 1 Ru (×3); O to 2 Ru", 0.0], ["C to 3 Ru (×2); C to 1 Ru (×3); O to 2 Ru", 0.04], ["C to 3 Ru (×2); C to 1 Ru (×3); O to 2 Ru", 0.16], ["C to 3 Ru (×2); C to 1 Ru (×3); O to 3 Ru", 0.17], ["C to 3 Ru (×2); C to 1 Ru (×3); O to 1 Ru", 0.34]], "structure_Å": "C1 0.00 0.00 1.30; C2 -1.23 -0.10 2.07; C3 -1.72 -1.41 2.32; H4 -2.74 -1.55 2.69; H5 -1.00 -2.18 2.60; C6 -2.08 1.13 2.03; C7 -1.43 2.22 1.34; C8 -3.47 1.10 2.64; H9 -3.48 0.52 3.58; H10 -3.81 2.13 2.86; O11 -4.48 0.48 1.77; Ru(s) -1.44 -0.96 0.09; Ru(s) 1.37 -0.89 0.11; Ru(s) 0.06 1.56 0.08; Ru(s) -2.70 1.45 -0.10; Ru(s) -1.37 3.85 0.13; Ru(s) -4.11 -0.82 0.04; Ru(s) -5.37 1.44 0.06"}, "run_times": ["a search for a fragment's poses with the learned potential PET-MAD (75 atoms): 242 s on 16 vCPUs (AMD EPYC).", "relaxations with a learned potential, and not DFT (75 atoms): 14 s on one shared H100.", "rev-vdW-DF2 relaxation of a slab, 6 runs (64 to 75 atoms): 29 to 84 s each on 16 vCPUs (AMD EPYC).", "rev-vdW-DF2 single point on a slab, with a search for lower electronic states, 3 runs (64 to 75 atoms): 16 to 310 s each on 16 vCPUs (AMD EPYC).", "r²SCAN+rVV10 single point on a slab, with a search for lower electronic states, 2 runs (64 to 75 atoms): 130 to 145 s each on 16 vCPUs (AMD EPYC).", "optB88-vdW single point on a slab, with a search for lower electronic states, 2 runs (64 to 75 atoms): 32 to 41 s each on 16 vCPUs (AMD EPYC).", "RPBE single point on a slab, with a search for lower electronic states, 2 runs (64 to 75 atoms): 24 to 49 s each on 16 vCPUs (AMD EPYC).", "rev-vdW-DF2 force constants of an adsorbate by finite differences in the DFT code, 2 runs (75 atoms): 345 to 458 s each on 16 vCPUs (AMD EPYC)."]}